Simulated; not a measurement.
{"formula": "C2H6O", "space_group": "Pc", "property": "band gap under pressure", "method": {"name": "r²SCAN+rVV10, from cells of slightly less and more volume with the shape and atoms relaxed, at 0 K", "program": "dft", "known_error": "In our tests of r²SCAN on nine mostly stiff crystals without moments, the gap's dE/d ln V was on average 1.0 eV from the measured one and its dE/dP 7 meV per GPa, though a soft crystal's error per GPa can be many times that."}, "notes": ["Its molecules, chains or layers are only weakly bound to one another, so the modulus, and any slope per GPa, is rough.", "The remaining notes are on the crystal's structure and ground state.", "In a crystal of molecules, the gap in r²SCAN+rVV10 was typically 35 to 45% narrower than by G₀W₀ in our tests."], "values": {"gap_slope_with_pressure_meV_per_GPa": 331, "gap_slope_with_log_volume_eV": -3.34, "least_direct_gap_slope_with_log_volume_eV": -3.55, "hydrostatic_bulk_modulus_GPa": 10.1}, "structure": {"cell": {"a": 5.21, "b": 6.717, "c": 8.084, "beta": 104.67}, "sites": [["C", "2a", 0, 0.1932, 0], ["C", "2a", 0.2057, 0.2288, 0.9004], ["C", "2a", 0.5251, 0.2353, 0.5475], ["C", "2a", 0.5801, 0.2722, 0.3755], ["H", "2a", 0.0588, 0.0699, 0.0898], ["H", "2a", 0.1426, 0.3463, 0.8054], ["H", "2a", 0.2352, 0.0934, 0.8328], ["H", "2a", 0.3136, 0.211, 0.5329], ["H", "2a", 0.3959, 0.2716, 0.9859], ["H", "2a", 0.4596, 0.3962, 0.31], ["H", "2a", 0.585, 0.364, 0.6312], ["H", "2a", 0.5283, 0.1407, 0.2933], ["H", "2a", 0.6352, 0.1054, 0.6091], ["H", "2a", 0.8092, 0.1523, 0.913], ["H", "2a", 0.8933, 0.3342, 0.2876], ["H", "2a", 0.9301, 0.481, 0.0242], ["O", "2a", 0.8565, 0.3148, 0.4006], ["O", "2a", 0.9677, 0.3625, 0.0994]], "relaxed_in": "r²SCAN+rVV10", "starting_structure": "a measured one from the Crystallography Open Database"}, "ground_state": {"method": "r²SCAN+rVV10", "program": "dft", "energy_above_hull_meV_per_atom": 95, "band_gap_eV": 6.46, "magnetic_order": "none"}, "notes_on_the_results": {"notes": ["With 2% less and more volume (steps of 0.02 in ln V), and the shape and atoms relaxed, the pressure changes by +0.22 and −0.19 GPa, which is a bulk modulus of 10.1 GPa. Each 1% of volume changes a by 0.28%, b by 0.41% and c by 0.21%, and the angles too.", "The r²SCAN+rVV10 gap changes by +67 meV when squeezed and by −67 meV when stretched, so dE/d ln V is −3.34 eV and dE/dP is 331.5 meV per GPa.", "The least direct gap changes by +72 meV when squeezed and by −70 meV when stretched, so its dE/d ln V is −3.55 eV and its dE/dP is 351.6 meV per GPa.", "The remaining notes are on the crystal's structure and ground state.", "Its volume ends 8% smaller than in the measured structure from which it began. The calculation leaves out thermal and zero-point expansion."]}, "run_times": {"this_property": ["r²SCAN+rVV10 relaxation in a fixed cell, 9 runs (36 atoms, 144 k-points): from 11 s (3 steps) to 80 s (6 steps) on 16 vCPUs, summing to 4.4 min.", "r²SCAN+rVV10 single point with band energies, 3 runs (36 atoms, 36 k-points): from 7 s (bands at 64 k-points) to 8 s (bands at 63 k-points) on 16 vCPUs (AMD EPYC), summing to 22 s.", "Together these used 76 vCPU-minutes."]}}